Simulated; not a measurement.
{"formula": "Ba2AlSe4", "space_group": "P2_1/m", "property": "relaxed structure and formation energy", "method": {"name": "r²SCAN+rVV10", "program": "dft"}, "notes": ["The hull is built from a list of measured and predicted phases of these elements, in the same method. Most of those were relaxed by a learned potential and then loosely by DFT, which in a few left the potential's cell as it was.", "The states at the Fermi level are averaged over about 0.1 eV.", "A label such as Ba1 counts that element's sites, in the structure's order.", "The formation energy is relative to bcc Ba, fcc Al and trigonal Se."], "structure": {"cell": {"a": 7.403, "b": 6.277, "c": 9.412, "beta": 108.13}, "sites": [["Ba", "2e", 0.2068, 0.25, 0.4263], ["Ba", "2e", 0.2747, 0.25, 0.9474], ["Al", "2e", 0.7444, 0.25, 0.8044], ["Se", "2e", 0.8864, 0.25, 0.0647], ["Se", "2e", 0.9276, 0.25, 0.6388], ["Se", "4f", 0.4916, 0.5108, 0.7285]], "relaxed_in": "r²SCAN+rVV10", "before_relaxation": {"source": "a guess, made by putting other elements into a known structure and scaling its cell", "space_group": "P2_1/m", "cell": {"a": 7.72, "b": 6.397, "c": 9.386, "beta": 107.57}, "sites": [["Ba", "2e", 0.2247, 0.25, 0.4304], ["Ba", "2e", 0.258, 0.25, 0.9417], ["Al", "2e", 0.7562, 0.25, 0.8116], ["Se", "2e", 0.9029, 0.25, 0.0807], ["Se", "2e", 0.9218, 0.25, 0.6255], ["Se", "4f", 0.4972, 0.5075, 0.7384]]}}, "values": {"formation_energy_eV_per_atom": -1.771, "energy_above_hull_meV_per_atom": 44, "cohesive_energy_eV_per_atom": 4.49, "band_gap_eV": 0.0, "states_at_fermi_level_per_eV_per_atom": 0.07, "unenhanced_sommerfeld_coefficient_mJ_per_K2_per_mol_of_atoms": 0.17, "density_g_per_cm3": 4.93, "volume_Å3_per_atom": 29.69, "magnetic_order": "none", "dimensions_of_bonding": 3, "is_polar": false, "nearest_neighbours_Å": {"Al–Se": 2.35, "Ba–Se": 3.22}, "neighbours": {"Ba1": "8 Se at 3.29 to 3.49 Å", "Ba2": "8 Se at 3.22 to 3.40 Å", "Al": "4 Se (1 at 2.35, 1 at 2.36 and 2 at 2.42 Å) [AlSe₄, with angles of 85, 111 and 122°]", "Se1": "1 Al at 2.35 Å and 4 Ba (2 at 3.35, 1 at 3.38 and 1 at 3.49 Å)", "Se2": "1 Al at 2.36 Å and 4 Ba (1 at 3.22 and 3 at 3.29 Å)", "Se3": "1 Al at 2.42 Å and 4 Ba at 3.36 to 3.40 Å"}, "shortest_distances_of_other_pairs_Å": {"Ba–Al": 3.73}, "lowest_mixture_of_other_formulas": [{"formula": "Ba5Al2Se8", "space_group": "Cmce", "share_of_atoms": 0.67, "formation_energy_eV_per_atom": -2.004, "structure_is_by_analogy": true}, {"formula": "BaAl2Se4", "space_group": "Cccm", "share_of_atoms": 0.188, "formation_energy_eV_per_atom": -1.517, "structure_is_from": "the Materials Project"}, {"formula": "BaSe3", "space_group": "P-42_1m", "share_of_atoms": 0.143, "formation_energy_eV_per_atom": -1.266, "structure_is_from": "the Materials Project"}], "energy_above_that_mixture_meV_per_atom": 36}, "notes_on_the_results": {"notes": ["DFT reaches this structure both by itself and after a learned potential has taken the relaxation's first steps. No distortion of lower symmetry was looked for, except any that an order of spins or orbitals brings, so the crystal may be unstable against one.", "Through its 8 Se, Ba1 shares faces with 2 Ba, edges with 6 Ba and 3 Al, and corners with 6 Ba and 2 Al. Through its 8 Se, Ba2 shares faces with 2 Ba, edges with 6 Ba and 4 Al, and corners with 6 Ba. Through its 4 Se, Al shares edges with 7 Ba, and corners with 2 Ba.", "The crystal lies 44 meV per atom above another structure of this formula, one built by analogy with a form of Ba₂GaSe₄, in space group P2_1/c. That structure has a formation energy of −1.814 eV per atom and 30.3 Å³ per atom, and is listed with 56 atoms in its primitive cell. On its own mesh of k-points, that structure's gap is 1.3 eV in r²SCAN+rVV10.", "No moments survive from a start with parallel spins. The first, coarse run had moments, which died in the relaxation."], "on_the_method": {"known_error": "On compounds with a large volume per atom in our tests, it missed measured formation enthalpies by 0.06 eV per atom and volumes by 1.7% on average. Its competing phases and elements may have used any of our builds. Put on one zero, their energies agreed within 0.13 meV per atom in nine of ten, but about one magnetic run in fifty ended in another state."}}, "run_times": {"relaxation_and_ground_state": ["The learned potential PET-MAD, first guess at the structure, which DFT may not use (14 atoms): 16 s on 4 vCPUs (AMD EPYC).", "r²SCAN+rVV10 single point, 2 runs (14 atoms, 24 k-points, spin-polarised): 22 to 23 s each on 4 vCPUs (AMD EPYC).", "r²SCAN+rVV10 single point, 3 runs (14 atoms): from 9 s (80 k-points, light settings) to 19 s (216 k-points) on 16 vCPUs (AMD EPYC), summing to 40 s.", "r²SCAN+rVV10 relaxation, 4 runs (14 atoms): from 10 s (36 k-points, 6 steps) to 36 s (100 k-points, spin-polarised, 7 steps) on 16 vCPUs (AMD EPYC), summing to 1.8 min.", "r²SCAN+rVV10 single point with band energies (14 atoms, 120 k-points, bands at 180 k-points): 19 s on 16 vCPUs (AMD EPYC).", "Together these used 48 vCPU-minutes."]}}